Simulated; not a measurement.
{"series": "Responses to fields and strains: Al0.67Sc0.33N with 4 X on cation sites, in a cell of 48 formula units, as a film at -2% strain", "what_changes": "the element X", "about": "These values are gathered from the members' own records, and the series may have further members that aren't given here. A pair of members is compared in the methods that have both. The methods disagree on it if two put it in opposite orders, each by more than any stated margin, and it's otherwise too close to tell if one is within that margin. Signs are counted likewise. A percentage is null where the mean size is within the margin. Agreement between methods doesn't show that they're right.", "quantities": [{"quantity": "the wurtzite phase's static permittivity along c", "methods_and_checks": ["DFT, for one domain at 0 K, from structures that the learned potential PET-MAD proposed. Each functional has its own relaxations. Against measurements, the static permittivity of stress-free cells in r²SCAN+rVV10 had errors of −35 to +15% (9 values) in AlN and its alloys."], "members": [{"member": "B", "r²SCAN+rVV10": 14.63, "r²SCAN": 14.28, "PBEsol": 15.8, "LDA": 16.57}, {"member": "Y", "r²SCAN+rVV10": 12.74, "r²SCAN": 12.76, "PBEsol": 13.64, "LDA": 13.46}, {"member": "La", "r²SCAN+rVV10": 14.19, "r²SCAN": 14.19, "PBEsol": 15.16, "LDA": 15.04}, {"member": "Ga", "r²SCAN+rVV10": 11.72, "r²SCAN": 11.74, "PBEsol": 12.46, "LDA": 12.26}], "agreement": {"margin": 0.05, "all methods": {"on_each_member's_sign": {"agree": 4, "disagree": 0}, "on_each_pair's_order": {"agree": 6, "disagree": 0}}, "r²SCAN against r²SCAN+rVV10": {"on_each_member's_sign": {"agree": 4, "disagree": 0}, "on_each_pair's_order": {"agree": 6, "disagree": 0}, "mean_difference": -0.0775, "mean_absolute_difference_as_percent_of_the_mean_size": 0.7, "mean_absolute_difference_in_changes_between_members_as_percent_of_their_mean_size": 11.1}, "PBEsol against r²SCAN+rVV10": {"on_each_member's_sign": {"agree": 4, "disagree": 0}, "on_each_pair's_order": {"agree": 6, "disagree": 0}, "mean_difference": 0.945, "mean_absolute_difference_as_percent_of_the_mean_size": 7.1, "mean_absolute_difference_in_changes_between_members_as_percent_of_their_mean_size": 13.4}, "LDA against r²SCAN+rVV10": {"on_each_member's_sign": {"agree": 4, "disagree": 0}, "on_each_pair's_order": {"agree": 6, "disagree": 0}, "mean_difference": 1.01, "mean_absolute_difference_as_percent_of_the_mean_size": 7.6, "mean_absolute_difference_in_changes_between_members_as_percent_of_their_mean_size": 42.5}}}, {"quantity": "the wurtzite phase's e33, in C/m²", "methods_and_checks": ["DFT, for one domain at 0 K, from structures that the learned potential PET-MAD proposed. Each functional has its own relaxations. Against measurements, the constants e of stress-free cells in r²SCAN+rVV10 had errors of −13 to +24% (14 values) in AlN and its alloys."], "members": [{"member": "B", "r²SCAN+rVV10": 1.58, "r²SCAN": 1.61, "PBEsol": 1.7, "LDA": 1.58}, {"member": "Y", "r²SCAN+rVV10": 2.0, "r²SCAN": 1.91, "PBEsol": 2.13, "LDA": 2.26}, {"member": "La", "r²SCAN+rVV10": 1.95, "r²SCAN": 1.86, "PBEsol": 2.07, "LDA": 2.21}, {"member": "Ga", "r²SCAN+rVV10": 1.74, "r²SCAN": 1.65, "PBEsol": 1.8, "LDA": 1.94}], "agreement": {"margin": 0.015, "all methods": {"on_each_member's_sign": {"agree": 4, "disagree": 0}, "on_each_pair's_order": {"agree": 6, "disagree": 0}}, "r²SCAN against r²SCAN+rVV10": {"on_each_member's_sign": {"agree": 4, "disagree": 0}, "on_each_pair's_order": {"agree": 6, "disagree": 0}, "mean_difference": -0.06, "mean_absolute_difference_as_percent_of_the_mean_size": 4.1, "mean_absolute_difference_in_changes_between_members_as_percent_of_their_mean_size": 24.5}, "PBEsol against r²SCAN+rVV10": {"on_each_member's_sign": {"agree": 4, "disagree": 0}, "on_each_pair's_order": {"agree": 6, "disagree": 0}, "mean_difference": 0.107, "mean_absolute_difference_as_percent_of_the_mean_size": 5.9, "mean_absolute_difference_in_changes_between_members_as_percent_of_their_mean_size": 14.3}, "LDA against r²SCAN+rVV10": {"on_each_member's_sign": {"agree": 4, "disagree": 0}, "on_each_pair's_order": {"agree": 6, "disagree": 0}, "mean_difference": 0.18, "mean_absolute_difference_as_percent_of_the_mean_size": 9.9, "mean_absolute_difference_in_changes_between_members_as_percent_of_their_mean_size": 57.1}}}, {"quantity": "the wurtzite phase's d33 with its plane clamped, in pm/V", "methods_and_checks": ["DFT, for one domain at 0 K, from structures that the learned potential PET-MAD proposed. Each functional has its own relaxations. Against measurements, the constants d of stress-free cells in r²SCAN+rVV10 had errors of −22 to +28% (9 values) in AlN and its alloys."], "members": [{"member": "B", "r²SCAN+rVV10": 6.84, "r²SCAN": 6.88, "PBEsol": 8.17, "LDA": 7.63}, {"member": "Y", "r²SCAN+rVV10": 8.4, "r²SCAN": 8.02, "PBEsol": 9.9, "LDA": 10.19}, {"member": "La", "r²SCAN+rVV10": 7.98, "r²SCAN": 7.63, "PBEsol": 9.23, "LDA": 9.44}, {"member": "Ga", "r²SCAN+rVV10": 6.53, "r²SCAN": 6.14, "PBEsol": 7.34, "LDA": 7.75}], "agreement": {"margin": 0.05, "all methods": {"on_each_member's_sign": {"agree": 4, "disagree": 0}, "on_each_pair's_order": {"agree": 5, "disagree": 1}}, "r²SCAN against r²SCAN+rVV10": {"on_each_member's_sign": {"agree": 4, "disagree": 0}, "on_each_pair's_order": {"agree": 6, "disagree": 0}, "mean_difference": -0.27, "mean_absolute_difference_as_percent_of_the_mean_size": 3.9, "mean_absolute_difference_in_changes_between_members_as_percent_of_their_mean_size": 19.6}, "PBEsol against r²SCAN+rVV10": {"on_each_member's_sign": {"agree": 4, "disagree": 0}, "on_each_pair's_order": {"agree": 6, "disagree": 0}, "mean_difference": 1.22, "mean_absolute_difference_as_percent_of_the_mean_size": 16.4, "mean_absolute_difference_in_changes_between_members_as_percent_of_their_mean_size": 31.9}, "LDA against r²SCAN+rVV10": {"on_each_member's_sign": {"agree": 4, "disagree": 0}, "on_each_pair's_order": {"agree": 5, "disagree": 1}, "mean_difference": 1.31, "mean_absolute_difference_as_percent_of_the_mean_size": 17.7, "mean_absolute_difference_in_changes_between_members_as_percent_of_their_mean_size": 48.0}}}, {"quantity": "the wurtzite phase's thickness coupling kt², in %", "methods_and_checks": ["DFT, for one domain at 0 K, from structures that the learned potential PET-MAD proposed. Each functional has its own relaxations. Against measurements, the coupling of stress-free cells in r²SCAN+rVV10 had errors of −4 to +94% (7 values) in AlN and its alloys."], "members": [{"member": "B", "r²SCAN+rVV10": 7.7, "r²SCAN": 8.1, "PBEsol": 9.0, "LDA": 7.6}, {"member": "Y", "r²SCAN+rVV10": 12.9, "r²SCAN": 12.0, "PBEsol": 14.9, "LDA": 16.2}, {"member": "La", "r²SCAN+rVV10": 11.0, "r²SCAN": 10.1, "PBEsol": 12.4, "LDA": 13.5}, {"member": "Ga", "r²SCAN+rVV10": 9.9, "r²SCAN": 8.9, "PBEsol": 10.7, "LDA": 12.2}], "agreement": {"margin": 0.15, "all methods": {"on_each_member's_sign": {"agree": 4, "disagree": 0}, "on_each_pair's_order": {"agree": 6, "disagree": 0}}, "r²SCAN against r²SCAN+rVV10": {"on_each_member's_sign": {"agree": 4, "disagree": 0}, "on_each_pair's_order": {"agree": 6, "disagree": 0}, "mean_difference": -0.6, "mean_absolute_difference_as_percent_of_the_mean_size": 7.7, "mean_absolute_difference_in_changes_between_members_as_percent_of_their_mean_size": 25.1}, "PBEsol against r²SCAN+rVV10": {"on_each_member's_sign": {"agree": 4, "disagree": 0}, "on_each_pair's_order": {"agree": 6, "disagree": 0}, "mean_difference": 1.37, "mean_absolute_difference_as_percent_of_the_mean_size": 13.3, "mean_absolute_difference_in_changes_between_members_as_percent_of_their_mean_size": 22.2}, "LDA against r²SCAN+rVV10": {"on_each_member's_sign": {"agree": 4, "disagree": 0}, "on_each_pair's_order": {"agree": 6, "disagree": 0}, "mean_difference": 2.0, "mean_absolute_difference_as_percent_of_the_mean_size": 19.8, "mean_absolute_difference_in_changes_between_members_as_percent_of_their_mean_size": 62.3}}}, {"quantity": "the wurtzite phase's C33, in GPa", "methods_and_checks": ["DFT, for one domain at 0 K, from structures that the learned potential PET-MAD proposed. Each functional has its own relaxations. Against measurements, the stiffness of stress-free cells in r²SCAN+rVV10 had errors of −16 to +14% (19 values) in AlN and its alloys."], "members": [{"member": "B", "r²SCAN+rVV10": 231.0, "r²SCAN": 234.0, "PBEsol": 208.0, "LDA": 207.0}, {"member": "Y", "r²SCAN+rVV10": 238.0, "r²SCAN": 239.0, "PBEsol": 215.0, "LDA": 222.0}, {"member": "La", "r²SCAN+rVV10": 244.0, "r²SCAN": 243.0, "PBEsol": 224.0, "LDA": 233.0}, {"member": "Ga", "r²SCAN+rVV10": 266.0, "r²SCAN": 269.0, "PBEsol": 245.0, "LDA": 250.0}], "agreement": {"margin": 1.5, "all methods": {"on_each_member's_sign": {"agree": 4, "disagree": 0}, "on_each_pair's_order": {"agree": 6, "disagree": 0}}, "r²SCAN against r²SCAN+rVV10": {"on_each_member's_sign": {"agree": 4, "disagree": 0}, "on_each_pair's_order": {"agree": 6, "disagree": 0}, "mean_difference": 1.5, "mean_absolute_difference_as_percent_of_the_mean_size": 0.8, "mean_absolute_difference_in_changes_between_members_as_percent_of_their_mean_size": 12.6}, "PBEsol against r²SCAN+rVV10": {"on_each_member's_sign": {"agree": 4, "disagree": 0}, "on_each_pair's_order": {"agree": 6, "disagree": 0}, "mean_difference": -21.8, "mean_absolute_difference_as_percent_of_the_mean_size": 8.9, "mean_absolute_difference_in_changes_between_members_as_percent_of_their_mean_size": 9.9}, "LDA against r²SCAN+rVV10": {"on_each_member's_sign": {"agree": 4, "disagree": 0}, "on_each_pair's_order": {"agree": 6, "disagree": 0}, "mean_difference": -16.8, "mean_absolute_difference_as_percent_of_the_mean_size": 6.8, "mean_absolute_difference_in_changes_between_members_as_percent_of_their_mean_size": 35.1}}}]}